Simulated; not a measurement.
{"formula": "BiAl2Se4", "space_group": "P4/nnc", "property": "Seebeck coefficient against doping and temperature", "of": {"carriers": "holes"}, "method": {"name": "Boltzmann equation at a constant relaxation time, on HSE06's bands with spin–orbit coupling, as our own script fitted them to its levels and r²SCAN's", "program": "The DFT code and BoltzTraP2 26.3.1", "known_error": "In our only tests with gaps over 1 eV in r²SCAN, on three oxides and TiCoSb, whose gaps reach 2.2 eV, it fell short of all 14 measured coefficients, typically by a third. Our checks add no k-points between the lines that a note describes, so a value can occasionally be off by several times what they show, above all where many bands cross near an edge, as in a supercell."}, "notes": ["Each mass is that of one parabolic band with as many holes and the same conductivity or Seebeck coefficient.", "The values without an axis are for grains of all orientations side by side.", "While one sign of carrier conducts, the coefficient depends on how the relaxation time changes with energy, and not on its length. The second set of values has scattering in proportion to the density of states, which in doped crystals missed measurements by more, nearly always falling short, and sometimes had the wrong sign.", "Doping only moves the Fermi level in the static crystal's bands, which is crude at 10²¹ per cm³. Phonon drag and polarons are left out, and whether the crystal can be so doped or so heated isn't calculated.", "The remaining notes are on the crystal's structure and ground state.", "Without spin–orbit coupling, the gap in r²SCAN+rVV10 of a compound of Pb, Bi or Po can be far wider than the real one, as it is in PbTe and Bi₂Te₃.", "With spin–orbit coupling a gap in r²SCAN+rVV10 is usually too narrow, so it needn't be nearer the real one than the gap without."], "caution": "Some of these results are doubtful; see the notes after them.", "values": {"net_doping_per_cm3": [1e+18, 1e+19, 1e+20, 1e+21], "seebeck_coefficient_microvolt_per_K": {"300 K": [711, 513, 315, 124], "600 K": [769, 571, 372, 174], "900 K": [796, 597, 398, 199]}, "seebeck_coefficient_with_scattering_by_density_of_states_microvolt_per_K": {"300 K": [639, 442, null, null], "600 K": [753, 554, 358, 174], "900 K": [798, 600, 402, 209]}, "seebeck_coefficient_by_axis_microvolt_per_K": {"a": {"300 K": [709, 511, 314, 124], "600 K": [772, 573, 375, 179], "900 K": [802, 604, 405, 207]}, "c": {"300 K": [714, 516, 318, 124], "600 K": [764, 566, 367, 167], "900 K": [782, 584, 385, 182]}}, "conductivity_over_relaxation_time_1e18_per_ohm_m_s": {"300 K": [0.0098, 0.098, 0.96, 8.0], "600 K": [0.0069, 0.069, 0.68, 6.2], "900 K": [0.0056, 0.056, 0.56, 5.2]}, "conductivity_over_relaxation_time_by_axis_1e18_per_ohm_m_s": {"a": {"300 K": [0.0095, 0.095, 0.93, 7.7], "600 K": [0.0067, 0.067, 0.67, 6.0], "900 K": [0.0056, 0.056, 0.55, 5.2]}, "c": {"300 K": [0.01, 0.1, 1.0, 8.5], "600 K": [0.0073, 0.073, 0.72, 6.5], "900 K": [0.0057, 0.057, 0.56, 5.1]}}, "undoped_seebeck_coefficient_microvolt_per_K": {"900 K": 60}, "undoped_seebeck_coefficient_with_scattering_by_density_of_states_microvolt_per_K": {"900 K": null}, "undoped_seebeck_coefficient_by_axis_microvolt_per_K": {"a": {"900 K": -45}, "c": {"900 K": 334}}, "undoped_conductivity_over_relaxation_time_1e18_per_ohm_m_s": {"900 K": 2e-05}, "undoped_conductivity_over_relaxation_time_by_axis_1e18_per_ohm_m_s": {"a": {"900 K": 2.1e-05}, "c": {"900 K": 1.6e-05}}, "undoped_carriers_of_each_sign_per_cm3": {"900 K": 1800000000000000.0}, "fermi_level_below_the_valence_band_top_eV": {"300 K": [-0.15, -0.09, -0.03, 0.05], "600 K": [-0.36, -0.24, -0.12, 0.01], "900 K": [-0.58, -0.4, -0.22, -0.03]}, "conductivity_mass_in_electron_masses": {"300 K": [2.9, 2.9, 2.9, 3.5], "600 K": [4.1, 4.1, 4.1, 4.6], "900 K": [5.0, 5.0, 5.1, 5.5]}, "seebeck_mass_in_electron_masses": {"300 K": [5.4, 5.4, 5.3, 4.7], "600 K": [4.2, 4.2, 4.2, 3.8], "900 K": [3.5, 3.5, 3.4, 3.2]}, "highest_power_factor_over_relaxation_time_1e10_W_per_m_K2_s": {"300 K": 14, "600 K": 19, "900 K": 20}, "doping_at_that_power_factor_per_cm3": {"300 K": 5e+20, "600 K": 8e+20, "900 K": 1e+21}, "seebeck_coefficient_at_that_power_factor_microvolt_per_K": {"300 K": 183, "600 K": 191, "900 K": 199}, "gap_of_these_bands_eV": 2.1}, "structure": {"origin_choice": 2, "cell": {"a": 7.793, "c": 12.445}, "sites": [["Bi", "4e", 0.25, 0.25, 0.1235], ["Al", "4c", 0.25, 0.75, 0.75], ["Al", "4d", 0.25, 0.75, 0], ["Se", "16k", 0.0785, 0.5893, 0.1253]], "relaxed_in": "r²SCAN+rVV10", "starting_structure": "a calculated one from the Materials Project"}, "ground_state": {"method": "r²SCAN+rVV10", "program": "dft", "energy_above_hull_meV_per_atom": 0, "magnetic_order": "none"}, "notes_on_the_results": {"notes": ["The bands are r²SCAN's, corrected by a fit to HSE06's own levels at 34 k-points. Near the edges the fit misses a point that is left out of it by about 2 meV, on average.", "The bands have a gap of 2.10 eV.", "The sums count the calculated bands' states within 1.2 eV of the band edges, with BoltzTraP2's limit on the Fermi function's argument (fd._FD_XMAX) set to 60. For the second set, our script finds the mean squared velocity at each energy in bins of 0.005 meV, on up to eight randomly shifted k-meshes.", "BoltzTraP2 interpolated the bands from 224 k-points that symmetry leaves distinct, and misses further points near the edges by about 1 meV. The crystal's lattice planes lie up to 12.4 Å apart, so each k-point near a band edge was put on a line of 12 across the zone, at right angles to those planes. As a check, the sums were repeated with lines of half as many, and with a Fourier series that is smoother from one line to the next, each time with other random shifts. That changes the given tables of Seebeck coefficients and conductivities by 5% or less, with a coefficient's size taken as at least 86 μV/K and at most 500. Any that it changes by over 5%, or doesn't give, is null, as is an axis's coefficient wherever its conductivity is. So is any mass or power factor that rests on one, or itself changes by over 10%, or whose best doping isn't settled.", "The undoped values hang on the gap, and the coefficient above all on the assumption that electrons and holes have the same relaxation time. At 900 K they hold only for a perfect crystal, since a real one's defects can outnumber so few carriers. At 300 and 600 K so few carriers cross the gap that they aren't given.", "The highest power factor is sought among the dopings of 10¹⁷ to 10²¹ per cm³ that give the coefficient the carriers' own sign, and leave the Fermi level within 0.5 eV of the gap. At 900 K it is still rising at one of those limits.", "The remaining notes are on the crystal's structure and ground state.", "The ground state's band edges weren't searched for again with spin–orbit coupling, so its gap with that may be too wide."]}, "run_times": {"this_property": ["r²SCAN single point (28 atoms, 18 k-points): 23 s on 4 vCPUs (AMD EPYC).", "r²SCAN single point (28 atoms, 75 k-points): 14 s on 16 vCPUs (AMD EPYC).", "r²SCAN single point with band energies, 6 runs (28 atoms, 18 k-points): from 11 s (bands at 8 k-points) to 19 s (bands at 30 k-points) on 16 vCPUs (AMD EPYC), summing to 1.7 min.", "r²SCAN+SOC single point with band energies, 7 runs (28 atoms, 18 k-points): from 17 s (bands at 3 k-points) to 1.7 min (bands at 34 k-points) on 16 vCPUs, summing to 6.2 min.", "Gaussian-process model of a hybrid's correction to the bands, 3 runs: 2 s each on 4 vCPUs, summing to 6 s.", "HSE06+SOC single point with band energies, 5 runs (28 atoms, 8 k-points, bands at 6 k-points, light settings): 12 to 20 min each on 8 vCPUs (Intel Xeon), summing to 71 min.", "r²SCAN+SOC single point with band energies, 4 runs (28 atoms, 18 k-points, bands at 36 k-points): 95 s to 2.1 min each on 16 vCPUs (Intel Xeon), summing to 7.3 min.", "BoltzTraP2, band interpolation and Boltzmann transport, 3 runs (28 atoms, 21 bands): from 7 s (224 irreducible k-points) to 8 s (182 irreducible k-points) on 4 vCPUs (AMD EPYC), summing to 23 s.", "Together these used 14 vCPU-hours."]}}